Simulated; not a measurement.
{"formula": "Ba2ScZn3Sn4", "space_group": "P-4m2", "property": "electric field gradients and quadrupole couplings", "method": {"name": "r²SCAN", "program": "dft", "known_error": "In our tests on 74 crystals, 83 quadrupole couplings of various elements lay typically 10% from the measured ones, and within 25% four times in five, though small ones can be far off."}, "notes": ["The gradients are for atoms at rest. Vzz is the tensor's principal value of largest size. A coupling is the size of eQVzz/h, for the isotope's tabulated quadrupole moment Q (Stone, IAEA, INDC(NDS)-0833, 2021). A site's number counts its element's sites in the structure's order.", "Spin–orbit coupling is left out, which can move the gradients at and beside Sn. In our tests it moved some heavy elements' by next to nothing, and Bi's in Bi₂Se₃ by over half."], "caution": "Some of these results are doubtful; see the notes after them.", "values": {"sites": {"Ba": {"Vzz_1e21_V_per_m2": -2.9, "asymmetry": 0.84, "isotope": "137Ba", "quadrupole_coupling_size_MHz": 16.5, "highest_NQR_line_MHz": 9.19}, "Sc": {"Vzz_1e21_V_per_m2": -1.16, "asymmetry": 0.0, "Vzz_axis": "along c", "isotope": "45Sc", "quadrupole_coupling_size_MHz": 6.19, "highest_NQR_line_MHz": 1.33}, "Zn1": {"Vzz_1e21_V_per_m2": 1.31, "asymmetry": 0.0, "isotope": "67Zn", "quadrupole_coupling_size_MHz": 3.85, "highest_NQR_line_MHz": 1.16}, "Zn2": {"Vzz_1e21_V_per_m2": null}, "Sn1": {"Vzz_1e21_V_per_m2": -18.6, "asymmetry": 0.0}, "Sn2": {"Vzz_1e21_V_per_m2": -18.8, "asymmetry": 0.0}, "Sn3": {"Vzz_1e21_V_per_m2": -21.7, "asymmetry": 0.35}}}, "structure": {"cell": {"a": 4.811, "c": 11.621}, "sites": [["Ba", "2g", 0, 0.5, 0.2633], ["Sc", "1a", 0, 0, 0], ["Zn", "1b", 0.5, 0.5, 0], ["Zn", "2g", 0, 0.5, 0.6249], ["Sn", "1c", 0.5, 0.5, 0.5], ["Sn", "1d", 0, 0, 0.5], ["Sn", "2g", 0, 0.5, 0.8615]], "relaxed_in": "r²SCAN", "starting_structure": "a calculated one from the Alexandria database"}, "ground_state": {"method": "r²SCAN", "program": "dft", "energy_above_hull_meV_per_atom": 37, "magnetic_order": "none"}, "notes_on_the_results": {"notes": ["In 10²¹ V/m², Vzz comes out as −0.18 (asymmetry 0.99) at Zn2. That isn't given as a value, since it changes much with the k-points.", "At Ba, Zn1, Sn1, Sn2 and Sn3, a coarser mesh of k-points may change the gradient by up to a quarter, or by 0.04 × 10²¹ V/m² where it is small.", "Where the asymmetry is near 1, Vzz's sign and axis say little."]}, "run_times": {"this_property": ["r²SCAN single point with electric field gradients, 2 runs (10 atoms): 18 s (726 k-points) and 31 s (1,440 k-points) on 16 vCPUs (AMD EPYC)."]}}